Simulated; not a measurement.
{"formula": "Cs2Yb2BiP", "space_group": "P4mm", "property": "Bader charges", "method": {"name": "r²SCAN+rVV10, with Bader's analysis of the density", "program": "our DFT code", "known_error": "In our tests on over 100 crystals, our DFT code's and VASP's mean charges of an element differed by 0.01 e in the median, and by about 0.3 e at most, in perchlorates, where our DFT code's match a calculation with all the electrons."}, "notes": ["A Bader charge is not an oxidation state: in a salt it's usually smaller, and in an alloy it also counts how the atoms share the space.", "Our own script averages the atoms' charges, and gives any maximum of the density on a bond between two like atoms of a non-metal or metalloid to those atoms.", "The values leave out spin–orbit coupling.", "The remaining notes are on the crystal's structure and ground state.", "r²SCAN binds trivalent Yb too weakly, by about 0.6 eV for each Yb atom beyond its usual error, and divalent YbCl₂ by 0.4, in our tests against measurement.", "r²SCAN puts ytterbium's filled 4f states too high, so the real gap may be much wider than r²SCAN's."], "structure": {"cell": {"a": 5.16, "c": 8.598}, "sites": [["Cs", "1a", 0, 0, 0], ["Cs", "1b", 0.5, 0.5, 0.2554], ["Yb", "2c", 0.5, 0, 0.6553], ["Bi", "1a", 0, 0, 0.4414], ["P", "1b", 0.5, 0.5, 0.8012]], "relaxed_in": "r²SCAN+rVV10", "starting_structure": "a calculated one from the Open Quantum Materials Database"}, "values": {"mean_charges_e": {"Cs": 0.65, "Yb": 1.28, "Bi": -1.85, "P": -2.0}, "mean_basin_volumes_Å3": {"Cs": 42.8, "Yb": 20.6, "Bi": 56.6, "P": 45.6}}, "ground_state": {"method": "r²SCAN+rVV10", "program": "our DFT code", "energy_above_hull_meV_per_atom": 111, "magnetic_order": "none"}, "notes_on_the_results": {"notes": ["The remaining notes are on the crystal's structure and ground state.", "Spin–orbit coupling takes the ground state's density of states at the Fermi level from 0.00 to 10.47 per eV per atom."]}, "run_times": {"this_property": ["Our DFT code, r²SCAN+rVV10 single point with Bader charges (6 atoms, 384 k-points): 86 s on 4 vCPUs (Intel Xeon)."]}}